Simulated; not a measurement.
{"title": "HCl breaking the Si–Ge back bond of (*Ge)(*Si)SiCl₂, on Si₀.₅Ge₀.₅(100)-(2×1), with one Cl on each dimer atom (after 1 HCl)", "sort": "cleavage of a back bond", "process": "chemical etching, by neutral molecules or atoms in a vacuum, with no ions, light or solvent", "equation": "(*Ge)(*Si)SiCl₂ + HCl(g) → (*Si)SiCl₃ + *GeH", "notation": "A star marks an atom that is bound to the rest of the solid, a dot a dangling bond, and (g) one molecule or atom in the gas.", "surface": "Si₀.₅Ge₀.₅(100)-(2×1), with one Cl on each dimer atom. The surface had already been through (*Ge)(*GeCl)(*Si)SiCl + HCl(g) → (*Ge)(*Si)SiCl₂ + *GeHCl. Each earlier step gave the lowest such product that a search found, whatever its barrier.", "molecules": ["HCl, hydrogen chloride"], "series": [{"series": "A molecule breaks one of a surface atom's bonds (the etchant: HCl; the proton's relay: none; the surface: Si₀.₅Ge₀.₅(100)-(2×1), with one Cl on each dimer atom; the site: 1; the atom's end groups: Cl₂; the atom's bonds to the solid: 2; the earlier steps: 1 × HCl; the kind of bond: one to the solid)", "what_changes": "the bond", "here": "to *Ge (a back bond)"}, {"series": "A molecule breaks one of a surface atom's bonds (the etchant: HCl; the proton's relay: none; the atom's end groups: Cl₂; the atom's bonds to the solid: 2; the earlier steps: 1 × HCl; the kind of bond: one to the solid)", "what_changes": "the surface and its site, and where an atom has unlike bonds the one that breaks", "here": "Si₀.₅Ge₀.₅(100)-(2×1), with one Cl on each dimer atom; site 1; (*Ge)(*Si)SiCl₂; bond to *Ge (a back bond)"}, {"series": "A molecule breaks one of a surface atom's bonds (the etchant: HCl; the proton's relay: none; the surface: Si₀.₅Ge₀.₅(100)-(2×1), with one Cl on each dimer atom; the site: 1; the atom's end groups at first: Cl; the kind of bond: one to the solid; the earlier steps' gas: HCl)", "what_changes": "the number of earlier steps on that atom, and where an atom has unlike bonds the one that breaks", "here": "1, (*Ge)(*Si)SiCl₂, bond to *Ge (a back bond)"}], "method": {"slab": "The slab was cut from the bulk crystal, with 7 atomic layers and an H-capped back. The lowest 2 layers and their H are held. For this record DFT relaxed all but the 32 held atoms of the slab's 82 (Ge₂₈Si₂₈H₁₇Cl₉), in a periodic cell of 11.07 by 11.07 Å at 90° (1.22 nm²) that is 27.5 Å high.", "dft": "Plane-wave PAW DFT, with a cutoff of 510 eV (around which the plane waves fade out), a 2×2 mesh of k-points shifted from Γ by 0.5 and 0.5 of a step, Gaussian smearing of 0.01 eV and a dipole correction. Each gas is one molecule in a box, at the same cutoff. Structures were converged on r²SCAN+rVV10's own forces, to 0.03 eV/Å unless a doubt says otherwise, by our optimiser, in which a learned potential only chooses the next point. Each energy is then a single point with a search for lower electronic states, magnetic ones included. The values in HSE06-D3(BJ), rev-vdW-DF2 and RPBE are such single points on r²SCAN+rVV10's structures, and not those methods' own minima or saddles. RPBE has no dispersion term, so can put a state that dispersion binds, as it does a large adsorbed molecule, far too high. The values on a finer k-mesh are single points on the same structures.", "search": "Paths were searched with the potential PET-MAD (PET-MAD-S 1.6, learned from r²SCAN without spin), with D3(BJ) added. From 1 choice of reacting atoms it relaxed 96 poses with the bonds half made, tried to climb from 2 of them to saddles, and drove the bonds from 10 other starts, and found 11 paths, repeats included. 5 of the lowest paths were then tried in DFT. The record gives one that runs downhill from the gas if there is one, and otherwise the lowest, preferring those without side reactions. Each saddle has a negative curvature in DFT, and was followed down on both sides. A lower path, or another reaction altogether, may exist. Any barrier between the gas and the path's start wasn't searched for in DFT. Beside those counts, a second search from 22 new starts, with another learned potential, offered DFT two further paths. The lowest product was also sought by a second search, from new starts. DFT also relaxed another form of the surface before the step, which was built by exchanging the places of unlike groups on one or two atoms.", "clusters": "A value “on a cluster” is the slab's in HSE06-D3(BJ), plus the named method's less HSE06-D3(BJ)'s on H16Cl4Ge5Si4, which is cut from each structure around the reacting atoms, with H on its 15 cut bonds. A gas is its own cluster. Those runs are the DFT code's, all-electron and scalar-relativistic, with the functionals in x2c-TZVPPall with added diffuse functions, and with no counterpoise correction. Whatever the cluster leaves out, such as most of a molecule's binding by dispersion, stays the hybrid's. As a test of the cut, the change from r²SCAN+rVV10 to HSE06-D3(BJ) in the barrier differs by 0.02 eV between cluster and slab, or 1% of that value. The lowest product has a cluster of its own, around its reacting atoms and any other changed bonds, which is cut from the surface before the step too. No test of that cut is given. The lower form of the surface has a cluster of its own, around its reacting atoms and any other changed bonds, which is cut from the surface before the step too. No test of that cut is given.", "zero_point_terms": "They are harmonic, from the vibrations of 10 atoms at and around the reacting bonds, with all the others held.", "warnings": "The optimiser's points go through the program's interface for dynamics, which can warn of a trajectory's energy whenever the search jumps to an unrelated structure. A real change of electronic state at a given structure shows against its single point, and is then listed as a doubt."}, "known_errors": ["Where 17 saddles from the same search were set against experiments, mostly for small molecules on silicon and metals, r²SCAN+rVV10's energy from the gas was off by 0.38 eV on average (70% of their mean size), and too low in 16. Against seven measured activation energies of eliminations from silanes, halodisilanes and germanes in the gas, r²SCAN+rVV10 with zero-point terms was off by 0.18 eV on average (8%), and missed our mark on the changes between like reactions (0.28 eV off, or about 100% of their mean size). On those molecules ωB97M-V (7%) and CCSD(T) (5%) met our marks. The highest step of one atom's removal didn't predict the measured activation energies of eight whole etches of Si and SiO₂, and missed our mark. Three of those, all by halogens or their atoms, had a stage for which no path to a stable product was found, and the other five were off by 0.8 eV on average (about 80%).", "In a random 44 steps with a whole barrier, a harder search from another seed moved that by a mean 0.04 eV (3%), and lowered no highest saddle by over 0.05 eV, but in two it found only a barrier 0.3 or 0.5 eV (5 or 48%) higher. Of eight with a partial or stray path, it lowered one by 1.05 eV (75% of those barriers' mean). Of 11 with no barrier, it gave a saddle in one. ", "Energies are electronic ones, extrapolated to no smearing, with no zero-point, thermal or entropy terms and no spin–orbit coupling. They hold for this slab and coverage, and the slab's size wasn't varied for this case.", "A surface that earlier steps prepared may not be in its lowest form. "], "doubts": ["The alloy is one random arrangement, with each layer half Ge and every dimer Si–Ge, whereas Ge gathers at a real face.", "Some of these results are doubtful; see the notes after them."], "reacting_bonds": {"mechanism_searched": "The reacting Si atom gains Cl, and the Ge atom from which it parts gains H.", "site_and_mechanism": "directly", "bonds_to_form": ["Si49–Cl83", "Ge41–H84"], "bonds_to_break": ["Cl83–H84", "Si49–Ge41"]}, "outcome": "One saddle was found on the path.", "values": [{"quantity": "barrier, with further reactions"}, {"quantity": "saddle's energy from the gas, with further reactions"}, {"quantity": "reverse barrier, with further reactions"}, {"quantity": "largest rise, with further reactions"}, {"quantity": "adsorption energy", "definition": "The energy of the path's start less that of the reactants apart. It's negative where the gas binds, before it reacts. Only places near the reacting sites were searched.", "eV": {"r²SCAN+rVV10": -0.17, "HSE06-D3(BJ)": -0.19, "rev-vdW-DF2": -0.16, "RPBE": 0.08, "ωB97M-V on a cluster": -0.17, "r²SCAN+rVV10 on a finer k-mesh": -0.17}, "agreement": "The slab's 3 methods with dispersion agree on the sign, and span 0.03 eV, or 18% of r²SCAN+rVV10's value. RPBE, without dispersion, has the opposite sign to r²SCAN+rVV10.", "zero_point_term_to_add_eV": {"r²SCAN+rVV10": 0.03}}, {"quantity": "reaction energy, with further reactions"}, {"quantity": "reaction energy to the lowest product found"}, {"quantity": "reaction energy, from a lower form of the surface"}], "notes": ["No rate is given, since the barrier or the vibrations that were calculated don't support one.", "HSE06-D3(BJ)'s values, and those on a cluster that build on them, are less sure, since the program warned of the path's end (dispersion reference change)."], "states": {"about": "All of these are r²SCAN+rVV10's, unless a key names another method. An atom's number is its place in the cell, and a bonded neighbour is any atom within about 1.3 times the sum of the covalent radii, which at a saddle can be a mere contact. Energies count from the surface before the step, with any arriving gas far away. An imaginary wavenumber is from DFT's curvature along a direction that the optimiser's model gave, so its size is a lower limit. Stiff vibrations are the harmonic ones above 1300 cm⁻¹, of the atoms around the reacting bonds alone. Bader's charges are left out where their basins were doubtful, and on a slab with covalent bonds between like atoms, where their signs can mislead. Löwdin's are on another scale, and are too positive by the electrons that their orbitals miss, as their mean shows. A slab's gap and edges are those of the whole thin slab at its k-points, surface states and underside included, so they aren't the material's own. Those points omit Γ, so they can overstate even the slab's gap, and serve only to compare states. Where a molecule has no bound empty level, its LUMO is a state of its box. The dipole is the whole cell's, and is positive where its positive end is on top.", "in_order": [{"state": "the surface before the step", "is": "a minimum", "lengths_Å": {"Si49–Ge41": 2.41}, "bonded_neighbours_Å": {"Ge41": "Si49 2.41, Ge56 2.44, Ge36 2.44, Ge33 2.46", "Si49": "Cl81 2.05, Cl73 2.07, Si42 2.38, Ge41 2.41"}, "loewdin_charges_e": {"Ge41": -0.04, "Si49": 0.67, "mean of all atoms": 0.04}, "gap_eV": {"r²SCAN+rVV10": 1.53, "HSE06-D3(BJ)": 1.94}, "band_edges_from_the_vacuum_eV": {"r²SCAN+rVV10": {"highest_filled": -6.3, "lowest_empty": -4.78}, "HSE06-D3(BJ)": {"highest_filled": -6.6, "lowest_empty": -4.66}}, "dipole_e_Å": -0.9}, {"state": "the arriving gas", "is": "a molecule of HCl", "lengths_Å": {"Cl83–H84": 1.28}, "stiff_vibrations_per_cm": [2972], "bonded_neighbours_Å": {"Cl83": "H84 1.28", "H84": "Cl83 1.28"}, "loewdin_charges_e": {"Cl83": -0.19, "H84": 0.28, "mean of all atoms": 0.05}, "homo_lumo_gap_eV": {"r²SCAN+rVV10": 7.77, "HSE06-D3(BJ)": 8.29}}, {"state": "the path's start", "is": "a minimum", "energy_eV": -0.17, "lengths_Å": {"Si49–Cl83": 4.72, "Ge41–H84": 4.66, "Cl83–H84": 1.28, "Si49–Ge41": 2.41}, "stiff_vibrations_per_cm": [2878], "bonded_neighbours_Å": {"Ge41": "Si49 2.41, Ge56 2.44, Ge36 2.44, Ge33 2.46", "Si49": "Cl81 2.05, Cl73 2.07, Si42 2.38, Ge41 2.41", "Cl83": "H84 1.28", "H84": "Cl83 1.28"}, "loewdin_charges_e": {"Ge41": -0.04, "Si49": 0.66, "Cl83": -0.2, "H84": 0.25, "mean of all atoms": 0.04}, "gap_eV": {"r²SCAN+rVV10": 1.52, "HSE06-D3(BJ)": 1.94}, "dipole_e_Å": -1.05}, {"state": "the saddle", "is": "a saddle", "energy_eV": 1.45, "lengths_Å": {"Si49–Cl83": 2.41, "Ge41–H84": 1.85, "Cl83–H84": 1.78, "Si49–Ge41": 2.51}, "angles_deg": {"H84–Cl83–Si49": 82, "Ge41–Si49–Cl83": 76, "Cl83–H84–Ge41": 112, "Si49–Ge41–H84": 79}, "imaginary_wavenumber_per_cm": 811, "bonded_neighbours_Å": {"Ge41": "H84 1.85, Ge33 2.47, Ge36 2.47, Ge56 2.75, Si49 2.51", "Si49": "Cl81 2.05, Cl73 2.10, Cl83 2.41, Si42 2.44, Ge41 2.51", "Cl83": "Si49 2.41", "H84": "Ge41 1.85, Ge56 1.91"}, "loewdin_charges_e": {"Ge41": 0.04, "Si49": 0.74, "Cl83": -0.22, "H84": 0.12, "mean of all atoms": 0.04}, "gap_eV": {"r²SCAN+rVV10": 1.43, "HSE06-D3(BJ)": 1.83}, "dipole_e_Å": -0.93, "other_bonds_since_the_reactants": "Ge56–H84 formed"}, {"state": "the path's end", "is": "a minimum", "energy_eV": 0.68, "lengths_Å": {"Si49–Cl83": 2.05, "Ge41–H84": 1.74, "Cl83–H84": 2.75, "Si49–Ge41": 3.48}, "stiff_vibrations_per_cm": [1659], "bonded_neighbours_Å": {"Ge41": "H84 1.74, Ge33 2.43, Ge36 2.44", "Si49": "Cl73 2.04, Cl81 2.04, Cl83 2.05, Si42 2.39", "Cl83": "Si49 2.05", "H84": "Ge56 1.63, Ge41 1.74"}, "loewdin_charges_e": {"Ge41": 0.03, "Si49": 0.89, "Cl83": -0.17, "H84": -0.05, "mean of all atoms": 0.04}, "gap_eV": {"r²SCAN+rVV10": 1.14, "HSE06-D3(BJ)": 1.52}, "dipole_e_Å": -0.8, "other_bonds_since_the_reactants": "Ge56–H84 formed, and Ge41–Ge56 parted"}]}, "structures": {"about": "Positions in Å of the reacting groups and the atoms that hold them, with the vacuum along +z. The minima and saddles are r²SCAN+rVV10's. The slab is periodic in its plane, so two bonded atoms may be printed a cell apart.", "the path's start": "Ge33 2.73 5.50 12.63; Ge36 5.56 2.79 12.42; Ge41 4.23 4.11 14.00; Si42 6.97 6.84 13.89; Si49 5.60 5.56 15.35; Ge56 3.27 2.17 15.12; Cl73 4.24 7.01 15.93; Cl81 6.18 4.98 17.23; Cl83 3.00 5.67 19.28; H84 3.14 4.67 18.49", "the saddle": "Ge33 2.73 5.50 12.60; Ge36 5.57 2.76 12.43; Ge41 4.39 4.29 13.97; Si42 6.93 6.84 13.96; Si49 5.36 5.92 15.60; Ge56 3.24 2.11 15.19; Cl73 5.14 7.90 16.25; Cl81 6.27 5.08 17.24; Cl83 3.15 5.47 16.45; H84 3.32 4.00 15.45", "the path's end": "Ge33 2.73 5.45 12.51; Ge36 5.50 2.78 12.37; Ge41 4.65 4.61 13.74; Si42 6.93 6.88 14.10; Si49 6.06 6.50 16.29; Ge56 3.22 2.09 15.15; Cl73 5.72 8.43 16.84; Cl81 7.45 5.70 17.56; Cl83 4.31 5.54 16.74; H84 3.77 3.60 14.86"}, "notes_on_the_results": {"doubts": ["The layer is crowded, with a Cl of the reacting atom 3.05 Å from another atom's, and the energies include that strain or its relief.", "By the path's end, Ge56–H84 formed, and Ge41–Ge56 parted too. The equation doesn't show that, and the energies include it."]}, "run_times": ["search for the lowest product with the learned potential PET-MAD and D3(BJ), 2 runs (82 to 84 atoms): 162 to 174 s each on 16 vCPUs (AMD EPYC).", "r²SCAN+rVV10 relaxation, with the learned potential PET-MAD choosing the steps, 8 runs (80 to 84 atoms): 36 to 168 s each on 16 vCPUs (AMD EPYC, AMD EPYC 9755, Intel Xeon).", "r²SCAN+rVV10 single point, with a search for lower electronic states, 14 runs (80 to 84 atoms): 71 to 626 s each on 16 vCPUs (AMD EPYC, AMD EPYC 9755, Intel Xeon).", "r²SCAN+rVV10 relaxation of a molecule in the DFT code, with the learned potential PET-MAD choosing the steps (2 atoms): 11 s on 8 vCPUs (AMD EPYC).", "r²SCAN+rVV10 single point of a molecule in the DFT code, with a search for lower electronic states, 2 runs (2 atoms): 14 to 20 s each on 8 vCPUs (AMD EPYC).", "relaxations with the learned potential PET-MAD and D3(BJ) (82 atoms): 168 s on 8 vCPUs (AMD EPYC).", "search for the step's paths with the learned potential PET-MAD and D3(BJ) (84 atoms): 392 s on 16 vCPUs (Intel Xeon).", "starts for a second search with the learned potential PET-MAD and D3(BJ) (84 atoms): 209 s on 8 vCPUs (AMD EPYC).", "searches for saddles and their ends with a learned potential, and not DFT (84 atoms): 40 s on one shared H100.", "single points on a second search's paths with the learned potential PET-MAD and D3(BJ) (84 atoms): 55 s on 4 vCPUs (AMD EPYC).", "r²SCAN+rVV10 search for saddles and their ends in the DFT code, with the learned potential PET-MAD choosing the steps (84 atoms): 839 s on 16 vCPUs (AMD EPYC 9R45).", "first guesses at the step's saddles with the learned potential PET-MAD and D3(BJ) (84 atoms): 145 s on 16 vCPUs (AMD EPYC).", "relaxations with a learned potential, and not DFT (84 atoms): 23 s on one shared H100.", "checks of the proposed structures with the learned potential PET-MAD and D3(BJ) (84 atoms): 19 s on 8 vCPUs (Intel Xeon).", "rev-vdW-DF2 single point, with a search for lower electronic states, 3 runs (82 to 84 atoms): 61 to 164 s each on 16 vCPUs (AMD EPYC, AMD EPYC 9755, Intel Xeon).", "RPBE single point, with a search for lower electronic states, 3 runs (82 to 84 atoms): 44 to 98 s each on 16 vCPUs (AMD EPYC, Intel Xeon 6975P-C).", "HSE06-D3(BJ) single point, with a search for lower electronic states (84 atoms): 723 s on 16 vCPUs (Intel Xeon).", "ωB97M-V single point, with a search for lower electronic states (84 atoms): 3,759 s on 16 vCPUs (Intel Xeon).", "rev-vdW-DF2 single point of a molecule in the DFT code, with a search for lower electronic states (2 atoms): 8 s on 8 vCPUs (AMD EPYC).", "RPBE single point of a molecule in the DFT code, with a search for lower electronic states (2 atoms): 5 s on 8 vCPUs (AMD EPYC).", "HSE06-D3(BJ) single point of a molecule in the DFT code, with a search for lower electronic states (2 atoms): 11 s on 8 vCPUs (AMD EPYC).", "HSE06-D3(BJ) single point, with a search for lower electronic states (82 atoms): 18 s on one H200.", "rev-vdW-DF2 single points on 3 structures in the DFT code, with a search for lower electronic states (84 atoms): 596 s on 16 vCPUs (Intel Xeon).", "RPBE single points on 3 structures in the DFT code, with a search for lower electronic states (84 atoms): 300 s on 16 vCPUs (Intel Xeon).", "HSE06-D3(BJ) single points on 3 structures in the DFT code, with a search for lower electronic states (84 atoms): 2,678 s on 16 vCPUs (Intel Xeon).", "r²SCAN+rVV10 single points on 3 structures in the DFT code, with a search for lower electronic states (84 atoms): 2,194 s on 16 vCPUs (Intel Xeon).", "r²SCAN+rVV10 force constants by finite differences in the DFT code, 4 runs (82 to 84 atoms): 943 to 1,315 s each on 16 vCPUs (Intel Xeon).", "r²SCAN+rVV10 force constants by finite differences in the DFT code (2 atoms): 21 s on 8 vCPUs (AMD EPYC).", "HSE06-D3(BJ) single point, with a search for lower electronic states (82 atoms): 21 s on one H100.", "ωB97M-V single point, with a search for lower electronic states (82 atoms): 49 s on one H100.", "single points of a molecule or a capped cluster in HSE06-D3(BJ), ωB97M-V, r²SCAN+rVV10, in a triple-zeta basis, in the DFT code, 5 runs (2 to 27 atoms): 4 to 53 s each on 8 vCPUs (AMD EPYC, AMD EPYC 9755).", "single points of a molecule or a capped cluster in HSE06-D3(BJ), ωB97M-V, r²SCAN+rVV10, in a triple-zeta basis, in the DFT code, 3 runs (29 atoms): 38 to 54 s each on 16 vCPUs (AMD EPYC, Intel Xeon, Intel Xeon 6975P-C)."]}